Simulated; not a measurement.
{"material": "amorphous SiO₂/largely crystalline HfO₂ with an oxide layer of 75% Sr and 25% Ca", "family": "dipole layers between amorphous silica and largely crystalline hafnia", "design": {"dopant": "Sr", "codopant": "Ca", "share": 25}, "added_cations_1e14_per_cm2": {"Ca": 1.81, "Sr": 5.44}, "method": "Learned potentials made this structure. NEP89 quenched the two films, and PET-MAD relaxed them, and then, with every mass set to 25 u, melted the middle of the stack at 5000 K, held it at 3200 K for 4.5 ps, cooled it to 1400 K in 9 ps and then to 100 K, and relaxed it. r²SCAN at 500 eV (PAW, Γ point, dipole correction) then relaxed it for up to 12 steps, towards 0.12 eV/Å. Atoms tagged 0 stayed where the potentials put them, and those tagged 2 moved as one body. The undoped stacks' and crystalline oxides' values were calculated beforehand in the DFT code, with the same PAW files. A threshold shift is the vacuum step of a blank, which is the same stack with a layer of HfO₂, less this stack's.", "check_against_measurements": "This method missed its check: for six elements, differences between mean shifts were 0.32 V off, where 0.25 was allowed and predicting no change gives 0.44. That supports a large change's direction, and not its size. The other quantities are unchecked. No measured shift was compared for Ca. Measured with Sr alone, in other stacks: the most negative of five caps of unknown dose (Kirsch et al., Applied Physics Letters, 2008), whose shifts were 0.25 to 0.6 V in size (Sivasubramani et al., VLSI Symposium 2007).", "limits": "There is no silicon channel, gate metal or fixed charge, and the layer was put at the interface by hand. The potentials have no explicit long-range electrostatics. PET-MAD's energies favour large dipoles more than r²SCAN's do, so it probably exaggerates differences between layers. The slab's free faces can set its gap. The melt's height is fixed by an assumed volume for each oxide, which the added thickness mostly repeats.", "note": "This is one small glass. Its step scatters from glass to glass by 0.6 to 1.2 V, depending on the layer, so only the mean of many is a prediction. A state's shares are as the DFT code divides it among the atoms, and another division would give other shares.", "zero_of_the_shifts": "The blank only adds HfO₂ to HfO₂, which should shift nothing, yet its vacuum step lies 0.26 ± 0.05 V from that of the stack with no layer, for an unknown cause. So the zero of these shifts is unsure by about that much, and those from the blank were mostly more negative than the measured ones.", "threshold_shift_of_all_cells_V": {"mean": -1.085, "standard_error": 0.088, "cells": 127, "mean_from_the_stack_with_no_layer": -0.816}, "r2SCAN": {"vacuum_step_hafnia_less_silica_eV": -0.499, "slab_gap_eV": 3.995, "highest_filled_state_shares": {"O": 0.96, "Si": 0.0, "Hf": 0.03, "Sr": 0.01, "Ca": 0.0}, "lowest_empty_state_shares": {"O": 0.44, "Si": 0.01, "Hf": 0.52, "Sr": 0.02, "Ca": 0.0}, "threshold_shift_V": -0.385, "largest_force_left_eV_per_angstrom": 0.094, "dopants": {"Ca": {"effective_coordination_number": 5.14, "oxygen_bond_angstrom": 2.389, "share_of_its_oxygens_on_Si": 0.27, "share_of_its_oxygens_on_Hf": 0.73}, "Sr": {"effective_coordination_number": 5.04, "oxygen_bond_angstrom": 2.551, "share_of_its_oxygens_on_Si": 0.31, "share_of_its_oxygens_on_Hf": 0.73}}, "Si_O_Si_bridges": 45, "oxygens_on_one_Si": 6, "O_O_bonds": 0}, "structure_from_the_learned_potentials": {"cell_angstrom": [10.5, 10.5, 29.0], "elements": "O Si O O O O Si O O O Si O O Si O O Si Si Si O O Si O O O Si Si O Si O O O Si O O Si Si O O Si O Si O Si O O O O Si Si O O Si O O Si O O Si O O O O O O O Si O O O Si O O O Hf O O O O O Hf O O Hf O O Hf O O O Hf O O O Hf O O O Hf O Hf O O O O O O O O O O O Hf O O Hf Hf Hf O O Hf O O Hf Hf Hf Hf Hf Hf Hf O O O Hf Hf Hf O O O O O O Hf O O Sr O Sr O O O Sr Sr Ca O O O Sr Sr Ca", "tags": "0100100010110011011101001011001101001001100010000001001000010111011011111122122211121122122121122121112221121222221121222221212221111111211112121111111111111111", "positions_angstrom": [[7.891, 5.193, 6.439], [9.324, 1.821, 10.683], [6.822, 0.282, 8.169], [1.609, 0.13, 8.12], [1.778, 2.164, 10.338], [0.536, 1.276, 5.998], [8.693, 3.921, 7.104], [8.406, 7.182, 8.141], [3.945, 8.657, 12.124], [0.491, 7.145, 8.033], [8.965, 4.62, 10.198], [7.878, 1.83, 9.951], [2.058, 3.404, 5.49], [9.74, 7.282, 9.079], [9.748, 6.049, 10.192], [7.173, 9.206, 10.105], [4.563, 2.6, 8.378], [2.758, 7.657, 11.708], [3.91, 5.032, 12.724], [7.431, 4.704, 10.739], [5.439, 8.671, 7.872], [0.036, 8.172, 13.112], [3.94, 5.146, 5.351], [1.858, 6.798, 5.76], [2.774, 4.772, 9.683], [4.308, 0.776, 6.049], [6.282, 5.829, 10.86], [1.244, 8.201, 11.958], [6.03, 9.64, 9.023], [7.02, 7.79, 5.966], [5.798, 0.068, 12.726], [3.311, 0.649, 12.209], [7.302, 1.797, 8.435], [9.555, 8.534, 10.033], [4.41, 7.724, 5.605], [0.564, 7.515, 6.437], [8.212, 8.374, 10.977], [9.622, 7.086, 5.809], [4.414, 2.258, 5.301], [2.881, 3.357, 10.489], [9.473, 1.003, 12.03], [1.221, 1.483, 8.922], [6.127, 2.892, 8.476], [3.434, 6.524, 6.087], [5.385, 5.432, 12.144], [3.928, 3.719, 7.423], [5.436, 10.142, 5.692], [4.317, 1.161, 7.641], [8.194, 6.815, 6.56], [3.628, 3.622, 5.834], [8.135, 2.38, 7.151], [2.934, 6.318, 12.655], [0.884, 2.815, 6.419], [3.536, 6.479, 7.696], [10.212, 1.234, 9.418], [1.424, 10.497, 6.498], [8.848, 4.271, 8.664], [2.868, 0.084, 5.761], [5.616, 8.594, 6.256], [9.708, 3.425, 10.98], [0.703, 9.109, 6.179], [7.237, 7.08, 11.331], [4.228, 4.415, 14.139], [4.882, 10.118, 10.109], [10.112, 3.799, 6.33], [4.172, 2.61, 9.916], [3.621, 6.111, 9.255], [1.507, 2.741, 7.935], [5.236, 5.998, 9.638], [0.377, 9.424, 14.051], [4.541, 10.195, 11.774], [2.95, 7.281, 10.141], [7.232, 8.447, 15.187], [6.829, 5.662, 16.034], [10.049, 0.747, 22.17], [8.302, 10.131, 21.883], [8.23, 7.526, 17.81], [6.55, 9.809, 23.695], [8.3, 7.407, 21.691], [8.297, 2.158, 21.684], [7.729, 3.685, 16.482], [0.988, 6.598, 16.794], [9.628, 3.225, 19.786], [4.798, 8.661, 23.272], [9.962, 0.477, 19.902], [3.275, 3.536, 19.301], [1.298, 8.663, 23.276], [1.298, 4.884, 21.886], [1.046, 5.115, 18.923], [4.798, 10.132, 21.88], [8.298, 3.408, 23.27], [8.779, 4.912, 17.778], [8.299, 4.882, 21.883], [5.782, 3.209, 16.156], [4.792, 5.02, 15.994], [3.05, 2.116, 23.639], [3.053, 7.367, 23.648], [4.588, 7.076, 15.911], [6.549, 5.996, 22.174], [3.126, 9.772, 20.016], [8.229, 4.723, 19.671], [6.653, 3.306, 19.366], [4.796, 4.884, 21.884], [6.545, 7.368, 23.643], [6.548, 2.116, 23.637], [3.467, 6.139, 20.061], [5.719, 8.567, 18.512], [4.795, 7.408, 21.688], [10.408, 8.384, 19.156], [4.796, 2.158, 21.683], [10.045, 2.115, 23.642], [1.298, 10.133, 21.883], [3.048, 0.747, 22.168], [1.295, 7.41, 21.693], [9.603, 6.07, 20.098], [8.339, 1.646, 19.372], [8.3, 8.66, 23.274], [2.615, 5.844, 18.043], [3.047, 9.809, 23.696], [1.295, 2.16, 21.686], [4.797, 3.408, 23.269], [10.05, 9.807, 23.699], [10.046, 7.365, 23.652], [10.04, 6.69, 18.179], [10.048, 5.998, 22.177], [1.166, 3.115, 19.276], [1.297, 3.411, 23.272], [6.55, 0.745, 22.168], [3.047, 5.999, 22.176], [1.216, 9.877, 19.152], [8.14, 1.892, 17.441], [2.006, 1.288, 18.843], [0.742, 2.926, 17.346], [4.95, 4.49, 19.717], [4.178, 8.123, 19.655], [1.74, 1.316, 16.614], [6.548, 4.557, 23.697], [6.549, 5.864, 20.132], [2.825, 7.89, 18.213], [1.6, 1.928, 14.709], [2.87, 4.666, 16.451], [10.048, 4.556, 23.699], [6.475, 7.585, 16.719], [3.046, 4.557, 23.699], [3.125, 3.763, 12.029], [7.997, 6.245, 13.956], [3.638, 0.882, 16.416], [0.681, 4.401, 15.266], [8.941, 8.562, 12.441], [10.344, 6.738, 13.777], [4.82, 5.479, 18.032], [2.318, 8.381, 15.774], [4.193, 1.853, 14.231], [1.141, 0.748, 12.824], [8.756, 3.931, 14.9], [6.817, 0.505, 19.974], [1.077, 10.011, 17.149], [7.916, 10.37, 13.836], [4.766, 1.207, 18.497], [8.075, 8.737, 19.742]]}, "structure_after_r2SCAN": {"cell_angstrom": [10.5, 10.5, 29.0], "elements": "O Si O O O O Si O O O Si O O Si O O Si Si Si O O Si O O O Si Si O Si O O O Si O O Si Si O O Si O Si O Si O O O O Si Si O O Si O O Si O O Si O O O O O O O Si O O O Si O O O Hf O O O O O Hf O O Hf O O Hf O O O Hf O O O Hf O O O Hf O Hf O O O O O O O O O O O Hf O O Hf Hf Hf O O Hf O O Hf Hf Hf Hf Hf Hf Hf O O O Hf Hf Hf O O O O O O Hf O O Sr O Sr O O O Sr Sr Ca O O O Sr Sr Ca", "tags": "0100100010110011011101001011001101001001100010000001001000010111011011111122122211121122122121122121112221121222221121222221212221111111211112121111111111111111", "positions_angstrom": [[7.891, 5.193, 6.439], [9.329, 1.85, 10.665], [6.822, 0.282, 8.169], [1.609, 0.13, 8.12], [1.777, 2.182, 10.329], [0.536, 1.276, 5.998], [8.693, 3.921, 7.104], [8.406, 7.182, 8.141], [3.926, 8.745, 12.058], [0.491, 7.145, 8.033], [8.928, 4.643, 10.196], [7.876, 1.838, 9.95], [2.058, 3.404, 5.49], [9.74, 7.282, 9.079], [9.736, 6.055, 10.19], [7.156, 9.154, 10.072], [4.563, 2.6, 8.378], [2.726, 7.78, 11.62], [3.809, 5.12, 12.691], [7.388, 4.739, 10.703], [5.439, 8.671, 7.872], [0.046, 8.317, 13.054], [3.94, 5.146, 5.351], [1.858, 6.798, 5.76], [2.776, 4.819, 9.686], [4.308, 0.776, 6.049], [6.254, 5.865, 10.91], [1.222, 8.348, 11.873], [6.03, 9.64, 9.023], [7.02, 7.79, 5.966], [5.904, 0.059, 12.629], [3.401, 0.767, 12.26], [7.302, 1.797, 8.435], [9.537, 8.532, 10.032], [4.41, 7.724, 5.605], [0.564, 7.515, 6.437], [8.198, 8.392, 10.99], [9.622, 7.086, 5.809], [4.414, 2.258, 5.301], [2.873, 3.392, 10.479], [9.521, 1.05, 12.013], [1.221, 1.483, 8.922], [6.127, 2.892, 8.476], [3.434, 6.524, 6.087], [5.333, 5.439, 12.17], [3.928, 3.719, 7.423], [5.436, 10.142, 5.692], [4.317, 1.161, 7.641], [8.194, 6.815, 6.56], [3.628, 3.622, 5.834], [8.135, 2.38, 7.151], [2.861, 6.403, 12.495], [0.884, 2.815, 6.419], [3.536, 6.479, 7.696], [10.203, 1.264, 9.392], [1.424, 10.497, 6.498], [8.848, 4.271, 8.664], [2.868, 0.084, 5.761], [5.616, 8.594, 6.256], [9.685, 3.453, 10.969], [0.703, 9.109, 6.179], [7.234, 7.099, 11.403], [3.943, 4.621, 14.166], [4.891, 10.178, 10.084], [10.112, 3.799, 6.33], [4.162, 2.644, 9.908], [3.607, 6.17, 9.263], [1.507, 2.741, 7.935], [5.211, 6.077, 9.684], [0.382, 9.571, 13.992], [4.58, 10.272, 11.766], [2.908, 7.391, 10.052], [7.154, 8.721, 15.166], [6.683, 5.978, 16.042], [9.734, 1.091, 22.158], [7.987, 10.475, 21.872], [8.026, 7.846, 17.792], [6.235, 10.153, 23.683], [7.985, 7.751, 21.679], [7.982, 2.501, 21.672], [7.595, 4.018, 16.415], [0.751, 6.816, 16.765], [9.326, 3.548, 19.786], [4.484, 9.005, 23.26], [9.624, 0.774, 19.894], [2.96, 3.88, 19.304], [0.983, 9.007, 23.264], [0.983, 5.228, 21.874], [0.763, 5.438, 18.951], [4.483, 10.476, 21.869], [7.983, 3.752, 23.258], [8.532, 5.241, 17.794], [7.984, 5.226, 21.872], [5.713, 3.544, 15.902], [4.638, 5.334, 15.952], [2.735, 2.46, 23.628], [2.738, 7.711, 23.636], [4.46, 7.354, 15.788], [6.234, 6.34, 22.163], [2.841, 9.972, 19.931], [7.936, 5.068, 19.669], [6.395, 3.607, 19.412], [4.481, 5.228, 21.873], [6.23, 7.712, 23.631], [6.233, 2.46, 23.626], [3.208, 6.416, 20.034], [5.5, 8.855, 18.466], [4.48, 7.752, 21.676], [10.199, 8.677, 19.123], [4.481, 2.502, 21.672], [9.73, 2.459, 23.631], [0.983, 10.477, 21.871], [2.733, 1.091, 22.157], [0.98, 7.754, 21.682], [9.306, 6.412, 20.095], [8.009, 1.996, 19.361], [7.985, 9.004, 23.262], [2.378, 6.032, 18.021], [2.732, 10.153, 23.684], [0.98, 2.504, 21.674], [4.482, 3.752, 23.258], [9.735, 10.151, 23.687], [9.731, 7.709, 23.64], [9.824, 6.963, 18.175], [9.733, 6.342, 22.166], [0.851, 3.444, 19.282], [0.982, 3.754, 23.26], [6.235, 1.089, 22.156], [2.732, 6.342, 22.165], [0.895, 10.233, 19.206], [7.939, 2.248, 17.433], [1.715, 1.617, 18.94], [0.55, 3.251, 17.325], [4.68, 4.767, 19.723], [3.953, 8.348, 19.572], [1.584, 1.637, 16.66], [6.233, 4.9, 23.686], [6.235, 6.185, 20.118], [2.741, 8.028, 18.064], [1.521, 2.085, 14.715], [2.712, 4.92, 16.412], [9.733, 4.9, 23.688], [6.31, 7.906, 16.682], [2.732, 4.9, 23.688], [3.092, 3.801, 12.014], [7.955, 6.561, 14.014], [3.504, 1.288, 16.58], [0.622, 4.701, 15.147], [8.934, 8.663, 12.43], [10.369, 6.892, 13.737], [4.61, 5.676, 17.995], [2.099, 8.612, 15.793], [4.158, 2.095, 14.386], [1.2, 0.904, 12.826], [8.687, 4.29, 14.879], [6.507, 0.829, 19.979], [0.921, 10.326, 17.185], [7.947, 10.555, 13.812], [4.347, 1.372, 18.8], [7.878, 9.082, 19.718]]}, "run_times": ["melt and quench of 2 cells with the learned potential PET-MAD, 64 runs (160 atoms): 2,532 to 5,174 s each on 4 vCPUs (AMD EPYC, Intel Xeon).", "r²SCAN relaxation, 127 runs (160 atoms): 103 to 1,049 s each on 16 vCPUs (AMD EPYC, Intel Xeon).", "HSE06 single point, 4 runs (160 atoms): 415 to 643 s each on 16 vCPUs (AMD EPYC)."]}